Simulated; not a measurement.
{"title": "Selective deposition: a molecule's loss from a full layer of AcOH [acetic acid] on bare W(110), by H₂ [hydrogen]", "notation": "A star marks what is bound to the surface. Where an atom or a bond is called the face's, it may be the layer's.", "scope": "Only a few sorts of loss were searched, and “the by-product” is whatever leaves the layer. The co-reactant has to react within the layer. Any that splits elsewhere on the metal and diffuses in is left out. No other isomer of what leaves was searched.", "series": [{"series": "Selective deposition: a molecule's loss from a layer of AcOH [acetic acid] on each surface, by H₂ [hydrogen]", "what_changes": "the surface"}, {"series": "Selective deposition: a molecule's loss from a layer of each inhibitor on bare W(110), by H₂ [hydrogen]", "what_changes": "the inhibitor"}, {"series": "Selective deposition: a molecule's loss from a layer of AcOH [acetic acid] on bare W(110), by each co-reactant", "what_changes": "the co-reactant"}], "method": {"slab": "The slab was cut from the bulk crystal, with 4 atomic layers. The lowest 2 are held at the bulk's places. Its pattern was then repeated in a wider cell. It carries a layer of C₂H₃O₂ from AcOH, held by O–W bonds (AcOH → C₂H₃O₂* + ½ H₂), with 11 in the cell, or 7.4 per nm². Learned potentials proposed that packing, and it's full by our own criterion. For each sort of loss up to three molecules were tried, from the half that the potential finds better held (or the nearest pairs, for a disulfide), and the easiest is given. A weaker one may go sooner, and the last ones later. For this record DFT relaxed all but the 42 held atoms of the slab's 161 (W₈₄C₂₂H₃₃O₂₂), in a periodic cell of 12.94 by 12.94 Å at 118° (1.48 nm²) that is 27.5 Å high.", "dft": "Plane-wave PAW DFT, with a cutoff of 540 eV (around which the plane waves fade out), a 2×2 mesh of k-points shifted from Γ by 0.5 and 0.5 of a step, Gaussian smearing of 0.2 eV and a dipole correction. Each gas is one molecule in a box, at the same cutoff. Structures were converged on r²SCAN+rVV10's own forces, to 0.03 eV/Å unless a doubt says otherwise, by our optimiser, in which a learned potential only chooses the next point. Each energy is then a single point with a search for lower electronic states, magnetic ones included. The values in optB88-vdW, rev-vdW-DF2 and RPBE are such single points on r²SCAN+rVV10's structures, and not those methods' own minima or saddles. RPBE has no dispersion term, so can put a state that dispersion binds, as it does a large adsorbed molecule, far too high.", "search_for_poses": "The bound state is the lowest unreacted one that the searches for reactions met, so only places near the reacting sites were tried.", "search_for_reactions": "The sorts of reaction were chosen by rule, from the molecule's groups and the face's sites. Each was searched with the potential PET-MAD (PET-MAD-S 1.6, learned from r²SCAN without spin), with D3(BJ) added, from many docked starts at a few sites of each kind, by climbing from half-made bonds and by driving them. DFT followed the likeliest paths of the likeliest sorts, going by their tops and by how firmly their products are held. A product is its own path's, and a lower one may lie at another site. A saddle has a negative curvature in DFT, and was followed down on both sides. No barrier was searched for between the gas, the bound state and a path's own start. A lower path, or another reaction altogether, may exist.", "warnings": "The optimiser's points go through the program's interface for dynamics, which can warn of a trajectory's energy whenever the search jumps to an unrelated structure. A real change of electronic state at a given structure shows against its single point, and is then listed as a doubt.", "states": "All of these are r²SCAN+rVV10's, unless a key names another method. An atom's number is its place in the cell, and a bonded neighbour is any atom within about 1.3 times the sum of the covalent radii, which at a saddle can be a mere contact. Energies count from the surface before the step, with any arriving gas far away. An imaginary wavenumber is from DFT's curvature along a direction that the optimiser's model gave, so its size is a lower limit. Where a molecule has no bound empty level, its LUMO is a state of its box. The dipole is the whole cell's, and is positive where its positive end is on top. Lists of vibrations hold the other atoms still, and so can give a smaller imaginary one. Positions are those of the molecule and the atoms that hold it, with the vacuum along +z."}, "known_errors": ["This method's transition states missed our check against measurements: r²SCAN+rVV10 put 18 of 19, mostly of small molecules on silicon and metals, lower against the gas than experiments do, and was off by 0.38 eV on average (76% of their mean size, or 3.7 decades in a rate at 250 °C), and rev-vdW-DF2 by 0.30 eV (59%). A second check judged r²SCAN+rVV10's mean errors by pass marks that we fixed beforehand. Its measurements are mostly of small molecules, and its desorptions mostly of weakly bound ones, near 200 K. The 55 free-energy barriers to desorption from metals were 22% off, mostly too high, which passes, but is no better than guessing one value for all (rev-vdW-DF2 was 30% off, mostly too low, and misses). Without Au and Ag r²SCAN+rVV10's error is 32%, which would miss. The 31 on bare oxides and graphite were 18% off, which passes (rev-vdW-DF2 was 29% off, and misses). The 20 prefactors of desorption were 1.5 decades off, mostly too high, which only just passes, but is no better than guessing one value for all. The 16 free-energy barriers to a first reaction on metals were 26% off, mostly too low, which misses (rev-vdW-DF2 was 26% off, mostly too low, and misses). The 14 free-energy barriers to a layer's decomposition on metals were 51% off, mostly too high, which misses, and is no better than guessing one value for all (rev-vdW-DF2 was 50% off, and misses). The worst was four times too high, in a perfect layer that left its fragments no free site, and 3 more layers gave no value. The 10 chances that a precursor reacts at a collision were 4.2 decades off, too high in 8, which misses, and is no better than guessing one value for all (rev-vdW-DF2 was 4.0 decades off, too high in 8, and misses). About half of those references are our estimates from the dose that saturates a face, whereas the calculation is for its best site. The 12 chances that H₂ or CH₄ reacts at a collision with a metal were 1.6 decades off, too high in 12, which passes (rev-vdW-DF2 was 1.0 decades off, too high in 10, and passes). The 43 full layers' densities were 27% off, which misses. On metals the outcome was right for 42 of 43 molecules that react on heating, and 18 of 27 that leave whole, which misses. Another 5 of its slowest cases hadn't ended. No rate was checked for a precursor of Mo, Ru or Hf, on a native oxide, or for any precursor on a layer.", "Outside the rates, energies are electronic ones, extrapolated to no smearing, with no zero-point, thermal or entropy terms and no spin–orbit coupling. They hold for this slab and coverage, and the slab's size wasn't varied for this case.", "The layer is one small, perfect patch, and its neighbours' rearranging adds noise to every energy. A molecule beside a gap, a step or an earlier loss may go much sooner. One that has made further bonds to the face or to its neighbours, which this layer leaves out, may go much later.", "These are calculated steps on ideal slabs, and no forecast of whether or where a film grows, even where the methods agree. A rule that we built on such steps called 22 of 50 published cases of selective deposition rightly (44%), where always saying “no selectivity” gets 25."], "doubts": ["Some of these results are doubtful; see the notes after them."], "binding": {"value": {"quantity": "adsorption energy, which is negative where it binds. With its sign turned it's the barrier to desorption, if none lies in the way of adsorption", "eV": {"r²SCAN+rVV10": -0.04, "optB88-vdW": -0.06, "rev-vdW-DF2": -0.04, "RPBE": 0.02}, "agreement": "The slab's 3 methods with dispersion agree on the sign, and span 0.02 eV, about a value near zero."}, "held_by": "no bond or hydrogen bond, going by distances", "shortest_distances_Å": {"its H to the face's H": 2.7}, "states": {"the surface alone": {"bonded_neighbours_Å": {"H126": "C120 1.09", "H152": "C148 1.09"}, "bader_charges_e": {"H126": 0.02, "H152": -0.01}, "work_function_eV": 2.82, "dipole_e_Å": 1.81}, "the free molecule": {"bonded_neighbours_Å": {"H162": "H163 0.74"}, "bader_charges_e": {"H162": 0.0}, "homo_lumo_gap_eV": {"r²SCAN+rVV10": 10.91}}, "the bound molecule": {"bonded_neighbours_Å": {"H126": "C120 1.09", "H152": "C148 1.09", "H162": "H163 0.74"}, "bader_charges_e": {"H126": 0.02, "H152": -0.01, "H162": 0.01, "sum over the atoms from the gas": 0.0}, "work_function_eV": 2.82, "dipole_e_Å": 1.81}}, "vibrations": {"method": "r²SCAN+rVV10, harmonic, with imaginary wavenumbers written as negative", "moving_atoms": "H2", "zero_point_energy_less_the_reactants_eV": 0.04, "wavenumbers_per_cm": [4403, 162, 154, 132, 95, 77]}, "positions_Å": "C120 0.86 3.17 16.82; H126 1.12 4.13 17.26; C148 3.71 4.42 16.77; H152 3.90 4.44 17.84; H162 2.00 5.71 19.27; H163 1.38 5.73 19.68"}, "reactions": [{"sort": "the group's replacement by the co-reactant", "equation": "C₂H₃O₂* + H₂ → AcOH + H*", "reacting_bonds": {"where_the_path's_search_began": "at a W atom bonded to one O and ten W, for the third molecule that was tried", "bonds_to_form": ["H163–O88"], "bonds_to_break": ["H162–H163"], "pairs_that_the_search_drew_together": ["H162–W67"], "bonds_free_to_break_or_stay": ["O87–W72", "O88–W67"]}, "outcome": "Two saddles were found on the path.", "values": [{"quantity": "barrier, from the bound molecule to the highest saddle", "eV": {"r²SCAN+rVV10": 1.66, "optB88-vdW": 1.76, "rev-vdW-DF2": 1.71, "RPBE": 2.15}, "agreement": "The slab's 3 methods with dispersion span 0.10 eV, or 6% of r²SCAN+rVV10's value."}, {"quantity": "energy of the highest saddle, from the reactants apart", "eV": {"r²SCAN+rVV10": 1.62, "optB88-vdW": 1.7, "rev-vdW-DF2": 1.67, "RPBE": 2.17}, "agreement": "The slab's 3 methods with dispersion agree on the sign, and span 0.08 eV, or 5% of r²SCAN+rVV10's value. RPBE, without dispersion, has the same sign as r²SCAN+rVV10."}, {"quantity": "largest rise to a saddle on the path itself, between the two states that give it in r²SCAN+rVV10", "definition": "The energy of saddle 2 less that of intermediate 2. It's the path's largest rise from a minimum to a later saddle.", "eV": {"r²SCAN+rVV10": 1.72, "optB88-vdW": 1.64, "rev-vdW-DF2": 1.61, "RPBE": 1.45}, "agreement": "The slab's 3 methods with dispersion span 0.11 eV, or 6% of r²SCAN+rVV10's value."}, {"quantity": "reaction energy with all the products on the surface, from the reactants apart", "eV": {"r²SCAN+rVV10": 0.85, "optB88-vdW": 1.05, "rev-vdW-DF2": 0.97, "RPBE": 1.12}, "agreement": "The slab's 3 methods with dispersion agree on the sign, and span 0.20 eV, or 24% of r²SCAN+rVV10's value. RPBE, without dispersion, has the same sign as r²SCAN+rVV10."}, {"quantity": "reaction energy with the by-product in the gas, from the reactants apart", "eV": {"r²SCAN+rVV10": 1.76, "optB88-vdW": 1.8, "rev-vdW-DF2": 1.6, "RPBE": -0.09}, "agreement": "The slab's 3 methods with dispersion agree on the sign, and span 0.20 eV, or 11% of r²SCAN+rVV10's value. RPBE, without dispersion, has the opposite sign to r²SCAN+rVV10."}, {"quantity": "desorption energy of the by-product, which includes the surface's relaxation afterwards, with no barrier searched for", "eV": {"r²SCAN+rVV10": 0.91, "optB88-vdW": 0.75, "rev-vdW-DF2": 0.62, "RPBE": -1.21}, "agreement": "The slab's 3 methods with dispersion agree on the sign, and span 0.29 eV, or 32% of r²SCAN+rVV10's value. RPBE, without dispersion, has the opposite sign to r²SCAN+rVV10."}], "notes": ["Where two minima follow each other on the path, the saddle between them wasn't located. They can differ in conformation or in bonding."], "states": [{"state": "the path's start", "is": "a minimum", "energy_eV": 0.09, "lengths_Å": {"H163–O88": 2.91, "H162–H163": 0.74, "H162–W67": 5.08, "O87–W72": 2.1, "O88–W67": 2.08}, "bonded_neighbours_Å": {"W67": "O88 2.08, 10 W at 2.69 to 3.18", "W72": "O87 2.10, 10 W at 2.71 to 3.17", "O87": "C86 1.27, W72 2.10", "O88": "C86 1.27, W67 2.08", "H162": "H163 0.74", "H163": "H162 0.74"}, "bader_charges_e": {"W67": 0.37, "W72": 0.37, "O87": -1.23, "O88": -1.24, "H162": -0.07, "H163": 0.08, "sum over the atoms from the gas": 0.0}, "work_function_eV": 2.84, "dipole_e_Å": 1.79}, {"state": "saddle 1", "is": "a saddle", "energy_eV": 1.62, "lengths_Å": {"H163–O88": 2.34, "H162–H163": 0.76, "H162–W67": 3.53, "O87–W72": 2.11, "O88–W67": 2.08}, "angles_deg": {"H162–H163–O88": 146, "W67–O88–H163": 79}, "imaginary_wavenumber_per_cm": 592, "bonded_neighbours_Å": {"W67": "O88 2.08, 10 W at 2.70 to 3.19", "W72": "O87 2.11, 10 W at 2.72 to 3.18", "O87": "C86 1.27, W72 2.11", "O88": "C86 1.27, W67 2.08", "H162": "H163 0.76", "H163": "H162 0.76"}, "bader_charges_e": {"W67": 0.36, "W72": 0.36, "O87": -1.23, "O88": -1.24, "H162": 0.04, "H163": -0.05}, "work_function_eV": 2.82, "dipole_e_Å": 1.81}, {"state": "intermediate 1", "is": "a minimum", "energy_eV": -0.35, "lengths_Å": {"H163–O88": 2.16, "H162–H163": 1.52, "H162–W67": 3.21, "O87–W72": 2.11, "O88–W67": 2.13}, "other_bonds_since_the_reactants": "W66–H162, W66–H163, W67–H163, W78–H162, W83–H162 and W83–H163 formed"}, {"state": "intermediate 2", "is": "a minimum", "energy_eV": -0.68, "lengths_Å": {"H163–O88": 2.24, "H162–H163": 2.02, "H162–W67": 1.91, "O87–W72": 2.12, "O88–W67": 2.13}, "bonded_neighbours_Å": {"W67": "H162 1.91, H163 1.93, O88 2.13, 10 W at 2.71 to 3.26", "W72": "O87 2.12, 10 W at 2.70 to 3.17", "O87": "C86 1.27, W72 2.12", "O88": "C86 1.26, W67 2.13", "H162": "W83 1.88, W66 1.91, W67 1.91", "H163": "W71 1.86, W66 1.87, W67 1.93"}, "bader_charges_e": {"W67": 0.6, "W72": 0.39, "O87": -1.23, "O88": -1.23, "H162": -0.42, "H163": -0.43}, "work_function_eV": 2.8, "dipole_e_Å": 1.83, "other_bonds_since_the_reactants": "W66–H162, W66–H163, W67–H163, W71–H163 and W83–H162 formed"}, {"state": "saddle 2", "is": "a saddle", "energy_eV": 1.05, "lengths_Å": {"H163–O88": 1.11, "H162–H163": 1.95, "H162–W67": 1.87, "O87–W72": 2.16, "O88–W67": 2.63}, "angles_deg": {"H162–H163–O88": 103, "W67–O88–H163": 49}, "imaginary_wavenumber_per_cm": 181, "bonded_neighbours_Å": {"W67": "H162 1.87, H163 2.08, 10 W at 2.63 to 3.18", "W72": "O87 2.16, 10 W at 2.70 to 3.16", "O87": "C86 1.24, W72 2.16", "O88": "H163 1.11, C86 1.31", "H162": "W67 1.87, W66 1.92, W83 1.93", "H163": "O88 1.11, W67 2.08"}, "bader_charges_e": {"W67": 0.21, "W72": 0.33, "O87": -1.23, "O88": -1.18, "H162": -0.44, "H163": 0.37}, "work_function_eV": 2.69, "dipole_e_Å": 1.92, "other_bonds_since_the_reactants": "W66–H162 and W83–H162 formed"}, {"state": "the path's end", "is": "a minimum", "energy_eV": 0.85, "lengths_Å": {"H163–O88": 1.0, "H162–H163": 2.02, "H162–W67": 1.83, "O87–W72": 2.13, "O88–W67": 3.46}, "bonded_neighbours_Å": {"W67": "H162 1.83, 10 W at 2.60 to 3.19", "W72": "O87 2.13, 10 W at 2.69 to 3.18", "O87": "C86 1.23, W72 2.13", "O88": "H163 1.00, C86 1.32", "H162": "W67 1.83, W66 1.96, W83 2.07", "H163": "O88 1.00"}, "bader_charges_e": {"W67": 0.12, "W72": 0.31, "O87": -1.26, "O88": -1.18, "H162": -0.47, "H163": 0.57}, "work_function_eV": 2.7, "dipole_e_Å": 1.91, "other_bonds_since_the_reactants": "W66–H162 and W83–H162 formed"}, {"state": "the surface after the step", "is": "a minimum", "lengths_Å": {"H162–W67": 1.85}, "bonded_neighbours_Å": {"W67": "H162 1.85, 10 W at 2.61 to 3.17", "W72": "10 W at 2.61 to 3.15", "H162": "W67 1.85, W66 1.94, W83 2.03"}, "bader_charges_e": {"W67": 0.17, "W72": 0.01, "H162": -0.45}, "work_function_eV": 2.81, "dipole_e_Å": 1.82, "other_bonds_since_the_reactants": "W66–H162 and W83–H162 formed"}, {"state": "the leaving gas", "is": "a molecule of C₂H₄O₂", "lengths_Å": {"H163–O88": 0.97}, "bonded_neighbours_Å": {"O87": "C86 1.20", "O88": "H163 0.97, C86 1.36", "H163": "O88 0.97"}, "bader_charges_e": {"O87": -1.23, "O88": -1.15, "H163": 0.59}, "homo_lumo_gap_eV": {"r²SCAN+rVV10": 6.05}}], "vibrations_at_its_top": {"method": "r²SCAN+rVV10, harmonic, with imaginary wavenumbers written as negative", "moving_atoms": "C2H5O5W", "zero_point_energy_less_the_reactants_eV": 0.12, "wavenumbers_per_cm": [3906, 3149, 3116, 3044, 1517, 1462, 1449, 1423, 1353, 1112, 1041, 1028, 1000, 976, 952, 946, 766, 655, 601, 541, 521, 500, 486, 464, 368, 340, 302, 290, 265, 263, 248, 234, 214, 171, 141, 127, 123, 115, -597]}, "positions_Å": {"saddle 1": "W67 -0.76 10.90 12.67; W72 1.74 11.99 12.68; C85 0.60 10.81 16.79; C86 0.53 11.18 15.34; O87 1.52 11.72 14.77; O88 -0.55 10.90 14.74; H89 1.57 11.05 17.22; H90 0.42 9.74 16.85; H91 -0.19 11.31 17.35; H162 -2.65 8.75 14.75; H163 -2.07 9.15 14.44", "the surface after the step": "W66 -0.59 8.17 12.72; W67 -0.73 10.93 12.56; W72 1.75 11.99 12.54; W83 -3.33 9.83 12.71; H162 -1.52 9.63 13.61"}}], "rates": {"about": "Rates are by transition-state theory, from each named method's energies on r²SCAN+rVV10's structures, with a value for each temperature. The spread is the range of the methods' logarithms. rev-vdW-DF2 and optB88-vdW are close kin, so their agreement shows little. Gases are ideal, with their translation, rigid rotation, symmetry number and spin. Calculated vibrations are r²SCAN+rVV10's harmonic ones, of the whole molecule and of the surface's light atoms that it engages. A small imaginary one counts as real, and any under 50 cm⁻¹ is raised to that. Every site is taken to cover 0.2 nm², to match the calculated one, to ignore its neighbours and to trap each molecule that strikes it while it's empty. Desorption follows from that by detailed balance. “At once” marks a constant over kT/h, about 10¹³ s⁻¹, where this theory fails and no spread is given. A reaction's rate is how fast an unreacted site is converted for good, if that were its only reaction. A layer's group that leaves as a molecule counts as lost only once it's in the gas. The rate includes the wait for a molecule, so it can't exceed the collisions, and methods that all reach that limit may still differ on the barrier. Tunnelling, other conformers and a weakly bound molecule's free gliding are left out, so the spread isn't the whole error. These are single steps on an ideal face, and not rates of growth.", "celsius": [150, 250, 350, 450], "gas_pressure_Pa": 10, "log10_collisions_with_a_site_per_second": [5.3, 5.2, 5.2, 5.1], "the_whole_molecule": {"vibrations": "calculated", "entropy_of_adsorption_J_per_mol_K_at_250_C_and_1_bar": -59, "desorption": {"log10_prefactor_per_second_at_250_C": 12.1, "log10_rate_constant_per_second": {"r²SCAN+rVV10": [12.7, 12.6, 12.5, 12.4], "rev-vdW-DF2": [12.7, 12.6, 12.5, 12.4], "optB88-vdW": [12.5, 12.4, 12.3, 12.3], "spread": [0.2, 0.2, 0.2, 0.1]}}, "log10_share_of_sites_taken_if_it_did_not_react": {"r²SCAN+rVV10": [-7.4, -7.4, -7.3, -7.2], "rev-vdW-DF2": [-7.4, -7.3, -7.3, -7.2], "optB88-vdW": [-7.2, -7.2, -7.2, -7.1], "spread": [0.2, 0.2, 0.1, 0.1]}}, "reactions": [{"equation": "C₂H₃O₂* + H₂ → AcOH + H*", "vibrations": "calculated", "over_its_transition_state_from_the_bound_molecule": {"log10_prefactor_per_second_at_250_C": 10.3, "arrhenius_activation_energy_eV_at_250_C": {"r²SCAN+rVV10": 1.68, "rev-vdW-DF2": 1.73, "optB88-vdW": 1.78}, "log10_rate_constant_per_second": {"r²SCAN+rVV10": [-9.7, -5.8, -3.3, -1.4], "rev-vdW-DF2": [-10.3, -6.4, -3.7, -1.8], "optB88-vdW": [-10.9, -6.8, -4.1, -2.1], "spread": [1.2, 1.0, 0.8, 0.7]}}, "log10_reverse_rate_constant_per_second": {"r²SCAN+rVV10": [4.6, 6.2, 7.4, 8.2], "rev-vdW-DF2": [5.4, 6.9, 7.9, 8.7], "optB88-vdW": [6.0, 7.4, 8.3, 9.0], "spread": [1.4, 1.2, 0.9, 0.8]}, "desorption_of_its_by_product": {"log10_prefactor_per_second_at_250_C": 18.5, "arrhenius_activation_energy_eV_at_250_C": {"r²SCAN+rVV10": 0.84, "optB88-vdW": 0.68}, "log10_rate_constant_per_second": {"r²SCAN+rVV10": [8.5, 10.5, 11.7, 12.6], "rev-vdW-DF2": [12.0, "at once", "at once", "at once"], "optB88-vdW": [10.5, 12.0, 13.1, "at once"], "spread": [3.5, null, null, null]}}, "log10_chance_that_a_colliding_molecule_reacts_before_it_leaves": {"r²SCAN+rVV10": [-22.3, -18.4, -15.7, -13.8], "rev-vdW-DF2": [-23.0, -18.9, -16.1, -14.1], "optB88-vdW": [-23.3, -19.2, -16.4, -14.4], "spread": [1.0, 0.8, 0.7, 0.6]}, "log10_rate_per_site_per_second": {"r²SCAN+rVV10": [-17.1, -13.2, -10.5, -8.6], "rev-vdW-DF2": [-17.7, -13.7, -11.0, -9.0], "optB88-vdW": [-18.1, -14.0, -11.2, -9.2], "spread": [1.0, 0.8, 0.7, 0.6]}}]}, "notes_on_the_results": {"doubts": ["The layer is crowded, in that its weakest molecule gains 1.5 eV less than a lone one in r²SCAN+rVV10. Any one molecule's loss can relieve that, so a fast loss may only thin the layer."]}, "run_times": ["r²SCAN+rVV10 relaxation, with the learned potential PET-MAD choosing the steps, 7 runs (155 to 163 atoms): 247 to 934 s each on 16 vCPUs (AMD EPYC, Intel Xeon).", "r²SCAN+rVV10 single point, with a search for lower electronic states, 18 runs (155 to 163 atoms): 1,234 to 4,084 s each on 16 vCPUs (AMD EPYC, Intel Xeon).", "r²SCAN+rVV10 relaxation of a molecule in the DFT code, with the learned potential PET-MAD choosing the steps, 3 runs (2 to 8 atoms): 13 to 40 s each on 8 vCPUs (AMD EPYC).", "r²SCAN+rVV10 single point of a molecule in the DFT code, with a search for lower electronic states, 3 runs (2 to 8 atoms): 18 to 101 s each on 8 vCPUs (AMD EPYC, Intel Xeon).", "search for the step's paths with the learned potential PET-MAD and D3(BJ) (163 atoms): 3,769 s on 32 vCPUs (AMD EPYC).", "r²SCAN+rVV10 search for saddles and their ends in the DFT code, with the learned potential PET-MAD choosing the steps (163 atoms): 2,216 s on 16 vCPUs (AMD EPYC).", "r²SCAN+rVV10 search for saddles and their ends in the DFT code, with the learned potential PET-MAD choosing the steps, 3 runs (163 atoms): 170 to 413 s each on one H200.", "anneals by molecular dynamics, and relaxations with a learned potential, and not DFT, 2 runs (155 atoms): 61 to 79 s each on one shared H100.", "rev-vdW-DF2 single point of a molecule in the DFT code, with a search for lower electronic states, 3 runs (2 to 8 atoms): 10 to 66 s each on 8 vCPUs (AMD EPYC, Intel Xeon).", "optB88-vdW single point of a molecule in the DFT code, with a search for lower electronic states, 3 runs (2 to 8 atoms): 10 to 28 s each on 8 vCPUs (AMD EPYC, Intel Xeon).", "RPBE single point of a molecule in the DFT code, with a search for lower electronic states, 3 runs (2 to 8 atoms): 6 to 13 s each on 8 vCPUs (AMD EPYC).", "rev-vdW-DF2 single point, with a search for lower electronic states (161 atoms): 1,016 s on 16 vCPUs (AMD EPYC).", "optB88-vdW single point, with a search for lower electronic states (161 atoms): 633 s on 16 vCPUs (Intel Xeon).", "RPBE single point, with a search for lower electronic states (161 atoms): 675 s on 16 vCPUs (AMD EPYC).", "rev-vdW-DF2 single points on 6 structures in the DFT code, with a search for lower electronic states, 2 runs (163 atoms): 4,536 to 4,762 s each on 16 vCPUs (AMD EPYC).", "optB88-vdW single points on 6 structures in the DFT code, with a search for lower electronic states, 2 runs (163 atoms): 4,783 to 5,046 s each on 16 vCPUs (AMD EPYC).", "RPBE single points on 6 structures in the DFT code, with a search for lower electronic states, 2 runs (163 atoms): 3,986 to 4,693 s each on 16 vCPUs (AMD EPYC).", "r²SCAN+rVV10 force constants by finite differences in the DFT code, 6 runs (155 to 163 atoms): 393 to 6,906 s each on 16 vCPUs (AMD EPYC, Intel Xeon).", "r²SCAN+rVV10 force constants by finite differences in the DFT code, 2 runs (2 to 8 atoms): 25 to 299 s each on 8 vCPUs (AMD EPYC)."]}